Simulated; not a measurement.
{"formula": "FeAs4", "space_group": "C222_1", "property": "point defect", "of": {"defect": "S on As's site", "site": ["As", "8c", 0.2189, 0.4772, 0.7022]}, "method": {"name": "HSE06 supercell at one k-point, with the atoms held where r²SCAN left them after a search in PBEsol, and corrected for its size", "program": "VASP 6.6.1, with our DFT code for the band gap and the permittivities, our DFT code for the step to the valence-band top, and pydefect 0.10.1 for the correction", "known_error": "Twenty donors' levels were 0.13 eV from measured ones on average, but the eight deeper than 0.1 eV were 0.3 off and the worst 1.2. Any check of this hybrid's levels against measurement, here or in the notes, used r²SCAN's step from the supercell's highest filled level to the valence-band top. None was repeated with the hybrid's own step, which is used here. That step is calculated in our DFT code, and is taken to be the same in VASP."}, "notes": ["Charges from +1 to −1 were calculated, in a supercell of 60 atoms whose images lie 11.0 Å apart. There, at one mean-value k-point, away from Γ, VASP relaxed eleven defect structures with PBEsol, and then, with r²SCAN, the best at each charge that the defect held. A relaxation stops, often at its first step in the second functional, once it is predicted to gain under 4 meV more in the first or 8 meV in the second, and that gain is counted. One that runs out of steps may have up to 50 meV left. The size correction (after Kumagai and Oba) uses a static permittivity of 28 to 33 by axis. Of two sites it is on the one that is lowest at a charge of +1, by 0.07 eV in PBEsol. Its other charges were started only there, and on another site its levels may differ.", "Only the nearest neighbours are listed, so longer bonds may be left out.", "HSE06 may make the gap of a non-magnetic compound of Fe far too wide, as it does pyrite's by over 1 eV, so levels may lie nearer one edge or both than is given.", "The remaining notes are on the crystal's structure and ground state.", "r²SCAN puts the magnetic metals Cr, Fe and Co too low in energy beside many of their compounds, so one that has been made can seem unstable, most of all where that element is among its competing phases."], "caution": "Some of these results are doubtful; see the notes after them.", "structure": {"cell": {"a": 5.389, "b": 10.97, "c": 5.931}, "sites": [["Fe", "4b", 0, 0.1787, 0.25], ["As", "8c", 0.1815, 0.1881, 0.6242], ["As", "8c", 0.2189, 0.4772, 0.7022]], "relaxed_in": "r²SCAN", "starting_structure": "a calculated one from the Alexandria database"}, "values": {"host_band_gap_eV": 1.5, "stable_charges": [1, 0], "further_charges_may_be_stable": true, "transition_levels": [{"charges": "+1/0", "above_valence_band_eV": null, "below_conduction_band_eV": null}]}, "ground_state": {"method": "r²SCAN", "program": "our DFT code", "energy_above_hull_meV_per_atom": 30, "magnetic_order": "none"}, "notes_on_the_results": {"notes": ["VASP then ran HSE06 on three of the defect's structures and on the perfect cell, with the atoms held. Those are the states that were stable in r²SCAN or might become so, and the hybrid hasn't tested any other charge. The valence-band top is the perfect cell's highest level, moved by HSE06's own step from its k-point to the true top, and the gap of 1.5 eV is HSE06's by our DFT code. The step from the perfect cell's highest filled level to the valence-band top is 0.15 eV, by two HSE06 runs in our DFT code on r²SCAN's structures: the perfect supercell at its one k-point, and the crystal's own cell on a k-mesh. Having only one k-point shifts that level, usually downwards through the exact exchange, and counting the step from it cancels that error.", "A carrier that is widely spread in r²SCAN isn't shown to be localised in the hybrid. In so small a cell its exchange with itself and the size correction then make its level too deep, so that isn't settled.", "As the Fermi level rises through the gap, the defect's charge goes from +1 to 0. (+1/0) isn't settled, and came out 1.16 eV above the valence-band top and 0.34 eV below the conduction-band bottom. No negative state was found to be stable in the gap (though the crossing (0/−1) lies only 0.07 eV inside the conduction band).", "Counting from the valence-band top, the study from r²SCAN's energies, in the same gap, has (+1/0) at 1.40 eV.", "At a charge of +1, it has 1 Fe at 2.21 Å and 2 As at 2.39 Å, where As had 1 Fe at 2.30 Å and 3 As at 2.43 to 2.59 Å (of which 1 As is now 2.85 Å away). At a charge of 0, with one unpaired electron and 62% of the atoms' spin on two Fe and one As, it has 1 Fe at 2.19 Å and 2 As at 2.36 to 2.45 Å, where As had 1 Fe at 2.30 Å and 3 As at 2.43 to 2.59 Å (of which 1 As is now 2.86 Å away).", "At a charge of 0, HSE06 leaves a force of 0.8 eV/Å, net of any in the perfect cell, on an atom, so that state might gain up to some tenths of an eV by relaxing.", "This method has missed carriers that trap themselves on low-spin Co in its oxides, so it may miss one on Fe here, and a level near a band edge may in truth be deeper. At a charge of −1 the extra electrons spread widely from each of the search's usual starting structures that settled in PBEsol, whose conduction band lies too low. So four distorted starting structures were relaxed again at a k-point where that band lies 0.15 eV higher. None gave a settled structure with those electrons localised in the gap. A DX centre isn't ruled out.", "The remaining notes are on the crystal's structure and ground state.", "Another structure of this formula, one built by analogy with a form of FeP₄, in space group C2/c, lies 13 meV per atom below the crystal.", "At its size, the gap in r²SCAN is typically 20 to 40% too narrow, by our tests, and can be under half the real one."]}, "run_times": {"this_property": ["Our DFT code, r²SCAN single point (10 atoms, 72 k-points): 19 s on 4 vCPUs (Intel Xeon).", "Our DFT code, HSE06 single point with band energies (10 atoms, 90 k-points, bands at 10 k-points): 3.8 min on 16 vCPUs (Intel Xeon).", "Our DFT code, r²SCAN single point with band energies (10 atoms, 135 k-points, bands at 4 k-points): 19 s on 4 vCPUs (Intel Xeon).", "Our DFT code, r²SCAN DFPT Γ-point phonons, permittivity and Born charges with their ground state (10 atoms, 240 k-points, further k-points of its own for the field's response): 72 s on 16 vCPUs (Intel Xeon).", "pydefect, finite-size charge corrections, 13 runs: 2 to 3 s each on 4 vCPUs (AMD EPYC), summing to 35 s.", "Our DFT code, HSE06 single point of the perfect supercell for the step to the valence-band top (60 atoms, 1 k-point): 78 s on 16 vCPUs (Intel Xeon).", "Our DFT code, HSE06 single point with band edges for the step to the valence-band top (10 atoms, 125 k-points): 2.2 min on 16 vCPUs (Intel Xeon).", "Its runs, timed or not, include those on the perfect crystal, and the semilocal search for the defect's structures."]}}